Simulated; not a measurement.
{"material": "LaPd₅ on Ga₂AsP(001)", "family": "metallic compounds on III–V and II–VI semiconductors", "design": {"semiconductor": "Ga2AsP", "face": "(001)", "contact": "LaPd5"}, "name": "LaPd₅ on Ga₂AsP(001)", "semiconductor": "Ga2AsP", "semiconductor_face": "(001)", "contact": "LaPd5", "contact_structure": "relaxed from COD 1522597", "contact_space_group": "P6/mmm", "spin": "none, so any magnetic order is left out", "terminating_element": null, "segregated_element": null, "method": "Periodic cells of alternating semiconductor and contact, each with two interfaces and its own orientation of the contact, which takes the strain. The learned potential PET-MAD chose each cell's endings and arrangement. Our DFT code then relaxed all but the semiconductor's middle in r²SCAN (PAW, 480 eV). A barrier joins r²SCAN's Fermi level to the bulk's HSE06 band edges through the electrostatic potential in that middle, with spin–orbit coupling in the valence edge. It and the interface energy are means of the cell's two interfaces. The interface energy is against the bulk semiconductor and the strained contact, whose strain energy is the learned potential's, at the chemical potentials given, which are in the middle of any range that is left free, and against the pure element for any added atoms. That with no reservoir has each cell at the potentials that favour it least, of those that the two crystals allow with the difference between the two mixed elements held as given. A relaxation has settled once its forces are under 0.12 eV/Å and the next step promises under 0.03 eV, or once they are under 0.35 eV/Å and two steps have gained under 0.03 eV.", "check_against_measurements": {"summary": "This method failed its comparison with measurements on such contacts. Against 47 published barriers of cleanly laid contacts on III–V crystals, nearly all pure metals and two on an antimony-covered face, it was 0.30 eV off (root mean square), and 0.19 eV too low on average. The difference between two contacts on one crystal was 0.22 eV off, which is worse than the 0.17 eV of predicting none, though the difference between two semiconductors under one metal did beat that. These compounds, the ordered alloys and interface energies are unchecked. So these values are this method's, and aren't known to be a real contact's.", "properties": {}}, "notes": ["arsenic's chemical potential is against its layers as r²SCAN relaxed them, which lie much further apart than in grey arsenic", "every interface is clean and at 0 K; the search lets the outer 3 to 4 Å of each crystal mix, which for a reactive metal can take up most or all of the contact, as that may be only 11 Å thick", "the search is short and can miss the lowest arrangement, and the barriers have no image lowering or band bending", "the k-mesh is shifted to leave out the zone's centre, so states at a band's very edge aren't sampled; a negative barrier means that the Fermi level lies in the band, and its size is rough", "VASP supplied the band edges' small steps from the k-mesh to the true extrema, and the spin–orbit shift", "the two mixed elements' chemical potentials differ as the energies of formation of GaAs and GaP do, or as nearly as the contact allows", "Ga₂AsP is an ordered crystal, which stands for the alloy with equal parts"], "caution": "Some of these results are doubtful; see the notes after them.", "electron_barrier_eV": 1.21, "hole_barrier_eV": 0.6, "hse06_band_gap_eV": 1.81, "interface_energy_J_per_m2": -0.12, "interface_energy_with_no_reservoir_J_per_m2": 0.49, "values_are": "means over the cells", "cells_without_a_result": 0, "barrier_standard_error_eV": 0.07, "barrier_standard_error_is": "from the 0.14 eV by which such a contact's cells usually scatter", "chemical_potentials_against_the_elements_eV": {"Ga": -0.44, "As": -0.44, "P": -0.59, "La": -1.82, "Pd": -0.36}, "cells": [{"contact_face": "(0001)", "contact_strains_percent": [4.0, 0.1], "area_angstrom2": 77.2, "formula": "As25Ga50La11P23Pd48", "electron_barrier_eV": 1.22, "hole_barrier_eV": 0.59, "interface_energy_J_per_m2": -0.09, "rough_electron_barriers_at_the_semiconductors_upper_and_lower_faces_from_the_field_in_its_middle_eV": [1.27, 1.16], "k_mesh": [6, 2, 1], "largest_force_eV_per_angstrom": 0.062, "relaxation_settled": true, "thickest_mixed_layer_angstrom": 4.9, "contact_atoms": 59, "contact_atoms_over_3.6_angstrom_from_the_semiconductors": 24, "structure_from_the_learned_potential": {"lattice_angstrom": [[3.93, 3.931, 0.0], [-11.791, 7.861, 0.0], [-4.329, 1.772, 40.733]], "species": ["La", "La", "La", "P", "Pd", "Pd", "Pd", "Pd", "Pd", "P", "Pd", "Pd", "P", "Pd", "Pd", "Ga", "Ga", "Pd", "Pd", "Ga", "Pd", "Ga", "Ga", "La", "As", "As", "As", "As", "As", "Ga", "Ga", "Ga", "Ga", "Ga", "P", "P", "P", "P", "P", "Ga", "Ga", "Ga", "Ga", "Ga", "As", "As", "As", "As", "As", "Ga", "Ga", "Ga", "Ga", "Ga", "P", "P", "P", "P", "P", "Ga", "Ga", "Ga", "Ga", "Ga", "As", "As", "As", "As", "As", "Ga", "Ga", "Ga", "Ga", "Ga", "P", "P", "P", "P", "P", "Ga", "Ga", "Ga", "Ga", "Ga", "As", "As", "As", "As", "As", "Ga", "Ga", "Ga", "Ga", "Ga", "P", "P", "P", "P", "P", "Ga", "Ga", "Ga", "Ga", "Ga", "As", "As", "As", "As", "Pd", "Pd", "La", "Pd", "Pd", "Pd", "Ga", "Ga", "Pd", "Ga", "As", "Ga", "Ga", "Pd", "Pd", "Pd", "Pd", "Pd", "Pd", "La", "La", "La", "Pd", "Pd", "Pd", "Pd", "Pd", "Pd", "Pd", "Pd", "Pd", "La", "La", "La", "Pd", "Pd", "Pd", "Pd", "Pd", "Pd", "Pd", "Pd", "Pd", "Pd", "Pd", "Pd", "Pd", "Pd", "Pd"], "cartesian_positions_angstrom": [[-6.307, 6.147, -15.549], [-11.44, 7.55, -15.405], [-0.394, 5.252, -15.416], [-3.12, 6.894, -15.316], [-1.538, 2.474, -14.656], [-8.346, 8.471, -14.657], [1.342, 2.605, -14.554], [-5.388, 9.437, -14.781], [-3.392, 4.625, -14.406], [1.908, 4.533, -13.398], [-4.566, 7.137, -13.35], [-1.925, 6.907, -13.196], [-6.63, 8.203, -13.104], [-6.936, 5.756, -12.664], [-8.354, 10.752, -12.574], [-10.022, 8.713, -12.661], [-1.551, 4.266, -12.575], [-3.353, 2.368, -12.317], [-0.424, 1.958, -12.141], [-4.543, 4.81, -12.151], [-5.729, 10.23, -12.142], [-3.546, 7.787, -11.133], [-7.962, 7.834, -11.063], [1.529, 3.955, -10.476], [-3.908, 5.741, -9.869], [-7.86, 9.945, -9.888], [0.024, 6.444, -9.805], [-0.058, 1.628, -9.662], [-7.823, 5.83, -9.685], [-1.893, 5.883, -8.424], [-2.006, 2.162, -8.265], [-5.812, 5.879, -8.292], [-5.936, 9.79, -8.33], [-9.788, 9.683, -8.274], [-9.816, 7.79, -6.929], [-5.901, 3.898, -6.979], [-5.897, 7.849, -6.965], [1.93, 3.938, -7.013], [-1.944, 4.025, -6.914], [-7.861, 7.862, -5.61], [-3.93, 3.931, -5.61], [-3.93, 7.862, -5.61], [0.0, 0.0, -5.61], [0.0, 3.931, -5.61], [-7.861, 9.827, -4.171], [-3.93, 5.896, -4.171], [-7.861, 5.896, -4.171], [0.0, 1.965, -4.171], [0.0, 5.896, -4.171], [-9.826, 9.827, -2.731], [-5.896, 5.896, -2.731], [-5.896, 9.827, -2.731], [-1.965, 1.965, -2.731], [-1.965, 5.896, -2.731], [-9.826, 7.862, -1.39], [-5.896, 3.931, -1.39], [-5.896, 7.862, -1.39], [1.965, 3.931, -1.39], [-1.965, 3.931, -1.39], [-7.861, 7.862, -0.048], [-3.93, 3.931, -0.048], [-3.93, 7.862, -0.048], [0.0, 0.0, -0.048], [0.0, 3.931, -0.048], [-7.861, 9.827, 1.39], [-3.93, 5.896, 1.39], [-7.861, 5.896, 1.39], [0.0, 1.965, 1.39], [0.0, 5.896, 1.39], [-9.826, 9.827, 2.83], [-5.896, 5.896, 2.83], [-5.896, 9.827, 2.83], [-1.965, 1.965, 2.83], [-1.965, 5.896, 2.83], [-9.826, 7.862, 4.172], [-5.896, 3.931, 4.172], [-5.896, 7.862, 4.172], [1.965, 3.931, 4.172], [-1.965, 3.931, 4.172], [-7.861, 7.862, 5.513], [-3.93, 3.931, 5.513], [-3.93, 7.862, 5.513], [0.0, 0.0, 5.513], [0.0, 3.931, 5.513], [-7.869, 9.821, 6.949], [-3.92, 5.898, 6.941], [-7.835, 5.906, 6.97], [-0.016, 1.956, 6.962], [-0.013, 5.896, 6.936], [-5.898, 9.832, 8.374], [-1.967, 5.872, 8.375], [-5.846, 5.937, 8.41], [-9.835, 9.793, 8.395], [-2.003, 1.962, 8.386], [-1.926, 7.843, 9.689], [1.893, 3.915, 9.699], [-9.83, 7.82, 9.761], [-5.856, 7.924, 9.784], [-1.974, 3.922, 9.76], [-3.813, 8.319, 11.026], [-7.942, 11.739, 11.014], [-3.934, 3.982, 11.097], [-7.869, 7.659, 11.15], [-0.027, 3.823, 11.129], [-8.266, 9.807, 12.462], [0.025, 5.839, 12.534], [-4.516, 5.844, 12.591], [-0.167, 1.814, 12.607], [-7.126, 6.01, 12.832], [-2.428, 7.192, 12.905], [-5.763, 8.718, 13.673], [1.895, 5.021, 14.105], [-10.069, 8.693, 13.952], [-4.54, 4.281, 14.633], [-7.964, 10.954, 14.718], [-3.105, 6.201, 15.071], [-0.83, 5.314, 14.746], [0.604, 2.98, 14.923], [-8.181, 7.336, 14.939], [-6.873, 4.896, 15.093], [-2.265, 3.296, 15.066], [-7.342, 9.047, 16.58], [2.331, 3.365, 16.684], [-8.347, 5.769, 16.849], [-2.078, 7.493, 16.975], [-0.83, 2.347, 16.845], [-3.002, 4.617, 17.005], [-10.325, 8.152, 17.292], [-5.29, 6.747, 17.502], [0.114, 5.404, 17.562], [-2.516, 6.084, 19.294], [-1.165, 0.835, 19.134], [-7.828, 7.381, 19.116], [-5.9, 9.358, 19.088], [-4.541, 4.185, 19.244], [0.727, 2.87, 19.113], [-7.211, 4.735, 19.172], [-1.925, 3.44, 19.218], [-8.478, 10.006, 19.02], [-5.214, 6.719, 21.401], [0.056, 5.436, 21.451], [-10.435, 8.08, 21.214], [-2.106, 7.686, 21.474], [-0.814, 2.349, 21.412], [-7.412, 8.964, 21.36], [-8.349, 5.804, 21.388], [-2.983, 4.563, 21.484], [2.266, 3.224, 21.384], [-2.347, 6.127, 23.695], [-1.302, 0.827, 23.648], [-7.884, 7.348, 23.567], [-5.854, 9.303, 23.692], [-4.476, 4.333, 23.731], [0.649, 2.809, 23.616], [-7.108, 4.851, 23.701], [-1.969, 3.416, 23.727], [-8.553, 9.971, 23.724]]}, "structure_relaxed_in_r2scan": {"lattice_angstrom": [[3.93, 3.931, 0.0], [-11.791, 7.861, 0.0], [-4.319, 1.772, 40.706]], "species": ["La", "La", "La", "P", "Pd", "Pd", "Pd", "Pd", "Pd", "P", "Pd", "Pd", "P", "Pd", "Pd", "Ga", "Ga", "Pd", "Pd", "Ga", "Pd", "Ga", "Ga", "La", "As", "As", "As", "As", "As", "Ga", "Ga", "Ga", "Ga", "Ga", "P", "P", "P", "P", "P", "Ga", "Ga", "Ga", "Ga", "Ga", "As", "As", "As", "As", "As", "Ga", "Ga", "Ga", "Ga", "Ga", "P", "P", "P", "P", "P", "Ga", "Ga", "Ga", "Ga", "Ga", "As", "As", "As", "As", "As", "Ga", "Ga", "Ga", "Ga", "Ga", "P", "P", "P", "P", "P", "Ga", "Ga", "Ga", "Ga", "Ga", "As", "As", "As", "As", "As", "Ga", "Ga", "Ga", "Ga", "Ga", "P", "P", "P", "P", "P", "Ga", "Ga", "Ga", "Ga", "Ga", "As", "As", "As", "As", "Pd", "Pd", "La", "Pd", "Pd", "Pd", "Ga", "Ga", "Pd", "Ga", "As", "Ga", "Ga", "Pd", "Pd", "Pd", "Pd", "Pd", "Pd", "La", "La", "La", "Pd", "Pd", "Pd", "Pd", "Pd", "Pd", "Pd", "Pd", "Pd", "La", "La", "La", "Pd", "Pd", "Pd", "Pd", "Pd", "Pd", "Pd", "Pd", "Pd", "Pd", "Pd", "Pd", "Pd", "Pd", "Pd"], "cartesian_positions_angstrom": [[-6.334, 6.131, -15.526], [-11.441, 7.531, -15.405], [-0.388, 5.257, -15.396], [-3.144, 6.845, -15.337], [-1.52, 2.463, -14.686], [-8.325, 8.482, -14.648], [1.35, 2.595, -14.525], [-5.429, 9.424, -14.771], [-3.383, 4.617, -14.395], [1.909, 4.551, -13.399], [-4.576, 7.16, -13.346], [-1.935, 6.965, -13.26], [-6.64, 8.214, -13.04], [-6.916, 5.769, -12.675], [-8.346, 10.774, -12.579], [-10.042, 8.686, -12.658], [-1.532, 4.279, -12.544], [-3.372, 2.356, -12.348], [-0.429, 1.963, -12.14], [-4.528, 4.807, -12.13], [-5.707, 10.215, -12.109], [-3.556, 7.8, -11.142], [-7.979, 7.837, -11.031], [1.503, 3.973, -10.466], [-3.904, 5.756, -9.858], [-7.858, 9.951, -9.878], [0.038, 6.476, -9.79], [-0.041, 1.602, -9.656], [-7.835, 5.817, -9.667], [-1.875, 5.889, -8.42], [-1.978, 2.163, -8.247], [-5.81, 5.882, -8.286], [-5.944, 9.779, -8.32], [-9.784, 9.685, -8.252], [-9.82, 7.784, -6.922], [-5.899, 3.901, -6.973], [-5.898, 7.843, -6.955], [1.938, 3.939, -7.006], [-1.95, 4.035, -6.908], [-7.861, 7.862, -5.61], [-3.93, 3.931, -5.61], [-3.93, 7.862, -5.61], [0.0, 0.0, -5.61], [0.0, 3.931, -5.61], [-7.861, 9.827, -4.171], [-3.93, 5.896, -4.171], [-7.861, 5.896, -4.171], [0.0, 1.965, -4.171], [0.0, 5.896, -4.171], [-9.826, 9.827, -2.731], [-5.896, 5.896, -2.731], [-5.896, 9.827, -2.731], [-1.965, 1.965, -2.731], [-1.965, 5.896, -2.731], [-9.826, 7.862, -1.39], [-5.896, 3.931, -1.39], [-5.896, 7.862, -1.39], [1.965, 3.931, -1.39], [-1.965, 3.931, -1.39], [-7.861, 7.862, -0.048], [-3.93, 3.931, -0.048], [-3.93, 7.862, -0.048], [0.0, 0.0, -0.048], [0.0, 3.931, -0.048], [-7.861, 9.827, 1.39], [-3.93, 5.896, 1.39], [-7.861, 5.896, 1.39], [0.0, 1.965, 1.39], [0.0, 5.896, 1.39], [-9.826, 9.827, 2.83], [-5.896, 5.896, 2.83], [-5.896, 9.827, 2.83], [-1.965, 1.965, 2.83], [-1.965, 5.896, 2.83], [-9.826, 7.862, 4.172], [-5.896, 3.931, 4.172], [-5.896, 7.862, 4.172], [1.965, 3.931, 4.172], [-1.965, 3.931, 4.172], [-7.861, 7.862, 5.513], [-3.93, 3.931, 5.513], [-3.93, 7.862, 5.513], [0.0, 0.0, 5.513], [0.0, 3.931, 5.513], [-7.872, 9.823, 6.95], [-3.92, 5.898, 6.937], [-7.84, 5.905, 6.964], [-0.015, 1.958, 6.962], [-0.01, 5.894, 6.933], [-5.9, 9.829, 8.377], [-1.964, 5.865, 8.374], [-5.847, 5.944, 8.403], [-9.835, 9.804, 8.403], [-2.004, 1.951, 8.388], [-1.915, 7.847, 9.664], [1.894, 3.918, 9.716], [-9.832, 7.831, 9.75], [-5.853, 7.917, 9.778], [-1.969, 3.911, 9.741], [-3.799, 8.296, 11.01], [-7.925, 11.751, 11.021], [-3.92, 3.96, 11.088], [-7.878, 7.65, 11.133], [-0.039, 3.818, 11.144], [-8.258, 9.81, 12.446], [-0.072, 5.845, 12.523], [-4.545, 5.825, 12.571], [-0.19, 1.811, 12.63], [-7.15, 5.985, 12.819], [-2.445, 7.151, 12.916], [-5.793, 8.726, 13.672], [1.79, 4.972, 14.042], [-10.065, 8.664, 13.934], [-4.551, 4.318, 14.627], [-8.003, 11.002, 14.718], [-3.18, 6.248, 15.095], [-0.91, 5.325, 14.779], [0.638, 2.932, 14.974], [-8.164, 7.33, 14.948], [-6.895, 4.894, 15.096], [-2.29, 3.237, 15.034], [-7.333, 9.031, 16.637], [2.367, 3.387, 16.734], [-8.314, 5.798, 16.89], [-2.049, 7.506, 16.981], [-0.836, 2.405, 16.876], [-2.948, 4.627, 16.987], [-10.285, 8.178, 17.266], [-5.267, 6.754, 17.564], [0.129, 5.404, 17.558], [-2.471, 6.083, 19.287], [-1.139, 0.837, 19.155], [-7.805, 7.38, 19.163], [-5.896, 9.388, 19.099], [-4.525, 4.219, 19.213], [0.728, 2.886, 19.121], [-7.204, 4.721, 19.162], [-1.935, 3.425, 19.208], [-8.477, 10.01, 19.034], [-5.231, 6.715, 21.412], [0.087, 5.458, 21.426], [-10.41, 8.075, 21.238], [-2.082, 7.69, 21.458], [-0.809, 2.392, 21.406], [-7.404, 9.003, 21.362], [-8.358, 5.732, 21.379], [-2.972, 4.553, 21.471], [2.261, 3.222, 21.39], [-2.323, 6.136, 23.692], [-1.285, 0.829, 23.631], [-7.886, 7.331, 23.52], [-5.851, 9.306, 23.703], [-4.458, 4.366, 23.706], [0.646, 2.808, 23.611], [-7.102, 4.848, 23.675], [-1.977, 3.406, 23.719], [-8.566, 9.96, 23.73]]}}, {"contact_face": "(11-20)", "contact_strains_percent": [-1.7, -5.0], "area_angstrom2": 77.2, "formula": "As25Ga45La11P25Pd43", "electron_barrier_eV": 1.08, "hole_barrier_eV": 0.73, "interface_energy_J_per_m2": -0.24, "k_mesh": [4, 4, 1], "largest_force_eV_per_angstrom": 0.051, "relaxation_settled": true, "thickest_mixed_layer_angstrom": 4.2, "contact_atoms": 54, "contact_atoms_over_3.6_angstrom_from_the_semiconductors": 16, "structure_from_the_learned_potential": {"lattice_angstrom": [[-7.861, 3.931, 0.0], [-3.93, -7.861, 0.0], [0.715, 1.609, 39.162]], "species": ["La", "La", "Pd", "Pd", "Pd", "Pd", "Pd", "P", "P", "Pd", "Pd", "Pd", "P", "Pd", "Pd", "P", "Pd", "Pd", "Pd", "La", "La", "Pd", "Ga", "Pd", "Ga", "Pd", "Ga", "Ga", "P", "Ga", "As", "As", "As", "As", "As", "Ga", "Ga", "Ga", "Ga", "Ga", "P", "P", "P", "P", "P", "Ga", "Ga", "Ga", "Ga", "Ga", "As", "As", "As", "As", "As", "Ga", "Ga", "Ga", "Ga", "Ga", "P", "P", "P", "P", "P", "Ga", "Ga", "Ga", "Ga", "Ga", "As", "As", "As", "As", "As", "Ga", "Ga", "Ga", "Ga", "Ga", "P", "P", "P", "P", "P", "Ga", "Ga", "Ga", "Ga", "Ga", "As", "As", "As", "As", "As", "Ga", "Ga", "Ga", "Ga", "Ga", "P", "P", "P", "P", "P", "Ga", "Ga", "Ga", "Ga", "Ga", "Pd", "As", "As", "As", "Pd", "La", "Pd", "Pd", "As", "La", "La", "Pd", "Pd", "Pd", "As", "Pd", "Pd", "Pd", "Pd", "Pd", "Pd", "La", "La", "Pd", "Pd", "Pd", "Pd", "Pd", "Pd", "Pd", "Pd", "La", "La", "Pd", "Pd", "Pd", "Pd", "Pd", "Pd"], "cartesian_positions_angstrom": [[-0.774, -1.532, -17.02], [-4.836, 0.567, -16.95], [-7.322, -4.652, -16.678], [-3.597, -6.537, -16.633], [-8.702, -2.392, -16.466], [-5.99, -2.146, -16.577], [-2.232, -4.049, -15.932], [-5.857, -6.38, -15.872], [-3.757, -2.338, -15.746], [-6.138, 3.186, -15.384], [-4.962, -4.304, -15.125], [-7.421, -0.278, -15.126], [-10.176, -2.216, -14.724], [-2.744, -0.508, -14.73], [-7.342, -3.071, -14.176], [-5.957, 1.245, -14.164], [-7.608, -5.799, -14.128], [-4.434, -6.952, -13.874], [-2.922, -4.52, -13.081], [-5.131, -1.655, -13.033], [-0.818, -2.185, -13.003], [-9.687, -3.713, -12.84], [-8.465, -1.391, -12.721], [-5.8, -4.59, -12.416], [-2.604, 0.701, -12.324], [-5.174, 1.236, -11.955], [-7.852, -3.927, -11.208], [-3.756, -7.565, -11.329], [-4.01, -4.039, -11.069], [-7.124, 0.003, -10.943], [-3.952, -1.975, -9.954], [-3.979, 1.891, -9.811], [-7.913, 2.099, -9.835], [-7.751, -1.986, -9.657], [-3.891, -5.848, -9.615], [-5.908, 1.992, -8.325], [-2.02, -1.979, -8.389], [-5.788, -2.023, -8.273], [-5.968, -5.936, -8.306], [-9.733, -1.916, -8.236], [-9.827, -3.92, -6.957], [-1.96, -3.882, -6.954], [-5.894, -3.976, -6.945], [-5.889, -0.005, -6.978], [-1.98, -0.038, -6.983], [-7.861, -3.931, -5.61], [-7.861, 0.0, -5.61], [-3.93, -3.931, -5.61], [-3.93, 0.0, -5.61], [0.0, 0.0, -5.61], [-7.861, -1.965, -4.171], [-7.861, 1.965, -4.171], [-3.93, -1.965, -4.171], [-3.93, 1.965, -4.171], [-3.93, -5.896, -4.171], [-9.826, -1.965, -2.731], [-1.965, -1.965, -2.731], [-5.896, -1.965, -2.731], [-5.896, 1.965, -2.731], [-5.896, -5.896, -2.731], [-9.826, -3.931, -1.39], [-1.965, -3.931, -1.39], [-5.896, -3.931, -1.39], [-5.896, 0.0, -1.39], [-1.965, 0.0, -1.39], [-7.861, -3.931, -0.048], [-7.861, 0.0, -0.048], [-3.93, -3.931, -0.048], [-3.93, 0.0, -0.048], [0.0, 0.0, -0.048], [-7.861, -1.965, 1.39], [-7.861, 1.965, 1.39], [-3.93, -1.965, 1.39], [-3.93, 1.965, 1.39], [-3.93, -5.896, 1.39], [-9.826, -1.965, 2.83], [-1.965, -1.965, 2.83], [-5.896, -1.965, 2.83], [-5.896, 1.965, 2.83], [-5.896, -5.896, 2.83], [-9.826, -3.931, 4.172], [-1.965, -3.931, 4.172], [-5.896, -3.931, 4.172], [-5.896, 0.0, 4.172], [-1.965, 0.0, 4.172], [-7.861, -3.931, 5.513], [-7.861, 0.0, 5.513], [-3.93, -3.931, 5.513], [-3.93, 0.0, 5.513], [0.0, 0.0, 5.513], [-7.857, -1.976, 6.995], [-7.891, 1.958, 6.947], [-3.919, -1.972, 6.945], [-3.938, 1.982, 6.956], [-3.907, -5.893, 6.927], [-5.865, -5.889, 8.339], [-5.931, 1.952, 8.368], [-5.852, -1.974, 8.407], [-1.982, -1.969, 8.413], [-9.85, -1.943, 8.427], [-2.019, 0.047, 9.696], [-5.826, 0.01, 9.718], [-10.017, -3.968, 9.749], [-2.024, -3.901, 9.789], [-5.764, -3.998, 9.788], [-7.912, -3.86, 10.709], [-7.828, -0.088, 10.927], [-3.917, 0.208, 11.173], [-4.174, -7.57, 11.212], [-3.863, -4.04, 11.427], [-6.632, -5.512, 11.98], [-7.93, -2.047, 12.289], [-3.393, -1.729, 12.684], [-7.234, 1.236, 12.936], [-4.082, -5.916, 13.033], [-9.641, -4.13, 13.294], [-0.926, -0.799, 13.434], [-4.707, 1.001, 13.5], [-6.235, -6.613, 14.184], [-9.829, -0.008, 14.211], [-5.899, -1.883, 14.4], [-3.051, -0.786, 15.31], [-6.894, 1.357, 15.393], [-5.117, -4.893, 15.414], [-9.052, -2.96, 15.941], [-7.963, -0.816, 16.62], [-4.06, -2.83, 16.768], [-1.416, -2.443, 16.805], [-2.789, -5.138, 16.836], [-5.336, -0.467, 16.825], [-6.708, -3.224, 16.876], [-0.276, 0.139, 16.84], [-7.989, -5.846, 17.004], [-5.069, -4.848, 18.2], [-8.933, -2.669, 18.393], [-3.086, -0.849, 18.244], [-6.981, 1.12, 18.213], [-3.399, -6.349, 19.664], [-7.308, -4.379, 19.642], [-0.775, -1.193, 19.548], [-4.771, 0.663, 19.77], [-1.989, -3.791, 19.71], [-6.069, -1.792, 19.652], [-6.056, -6.751, 19.775], [-9.929, -4.768, 19.704], [-3.01, -1.095, 21.094], [-7.084, 1.137, 21.164], [-4.968, -4.553, 20.922], [-8.939, -2.672, 21.075]]}, "structure_relaxed_in_r2scan": {"lattice_angstrom": [[-7.861, 3.931, 0.0], [-3.93, -7.861, 0.0], [0.724, 1.622, 39.21]], "species": ["La", "La", "Pd", "Pd", "Pd", "Pd", "Pd", "P", "P", "Pd", "Pd", "Pd", "P", "Pd", "Pd", "P", "Pd", "Pd", "Pd", "La", "La", "Pd", "Ga", "Pd", "Ga", "Pd", "Ga", "Ga", "P", "Ga", "As", "As", "As", "As", "As", "Ga", "Ga", "Ga", "Ga", "Ga", "P", "P", "P", "P", "P", "Ga", "Ga", "Ga", "Ga", "Ga", "As", "As", "As", "As", "As", "Ga", "Ga", "Ga", "Ga", "Ga", "P", "P", "P", "P", "P", "Ga", "Ga", "Ga", "Ga", "Ga", "As", "As", "As", "As", "As", "Ga", "Ga", "Ga", "Ga", "Ga", "P", "P", "P", "P", "P", "Ga", "Ga", "Ga", "Ga", "Ga", "As", "As", "As", "As", "As", "Ga", "Ga", "Ga", "Ga", "Ga", "P", "P", "P", "P", "P", "Ga", "Ga", "Ga", "Ga", "Ga", "Pd", "As", "As", "As", "Pd", "La", "Pd", "Pd", "As", "La", "La", "Pd", "Pd", "Pd", "As", "Pd", "Pd", "Pd", "Pd", "Pd", "Pd", "La", "La", "Pd", "Pd", "Pd", "Pd", "Pd", "Pd", "Pd", "Pd", "La", "La", "Pd", "Pd", "Pd", "Pd", "Pd", "Pd"], "cartesian_positions_angstrom": [[-0.787, -1.508, -17.031], [-4.839, 0.532, -16.96], [-7.355, -4.666, -16.642], [-3.614, -6.529, -16.639], [-8.716, -2.396, -16.423], [-5.986, -2.16, -16.574], [-2.222, -4.062, -15.891], [-5.863, -6.313, -15.831], [-3.721, -2.321, -15.689], [-6.212, 3.173, -15.35], [-4.901, -4.303, -15.154], [-7.403, -0.279, -15.146], [-10.217, -2.242, -14.737], [-2.752, -0.434, -14.724], [-7.263, -3.032, -14.208], [-5.981, 1.238, -14.131], [-7.695, -5.726, -14.093], [-4.433, -6.954, -13.736], [-2.932, -4.505, -13.076], [-5.099, -1.632, -13.013], [-0.817, -2.163, -13.096], [-9.602, -3.573, -12.848], [-8.42, -1.319, -12.824], [-5.808, -4.546, -12.437], [-2.603, 0.803, -12.311], [-5.158, 1.194, -11.928], [-7.859, -3.904, -11.153], [-3.574, -7.624, -11.276], [-4.017, -4.065, -11.05], [-7.179, 0.006, -10.941], [-3.953, -2.002, -9.935], [-3.993, 1.906, -9.791], [-7.924, 2.083, -9.83], [-7.75, -1.962, -9.617], [-3.898, -5.874, -9.616], [-5.918, 1.982, -8.312], [-2.027, -1.986, -8.383], [-5.776, -2.022, -8.257], [-5.968, -5.944, -8.301], [-9.757, -1.919, -8.228], [-9.83, -3.924, -6.947], [-1.96, -3.886, -6.943], [-5.893, -3.98, -6.939], [-5.888, -0.007, -6.961], [-1.981, -0.042, -6.976], [-7.861, -3.931, -5.61], [-7.861, 0.0, -5.61], [-3.93, -3.931, -5.61], [-3.93, 0.0, -5.61], [0.0, 0.0, -5.61], [-7.861, -1.965, -4.171], [-7.861, 1.965, -4.171], [-3.93, -1.965, -4.171], [-3.93, 1.965, -4.171], [-3.93, -5.896, -4.171], [-9.826, -1.965, -2.731], [-1.965, -1.965, -2.731], [-5.896, -1.965, -2.731], [-5.896, 1.965, -2.731], [-5.896, -5.896, -2.731], [-9.826, -3.931, -1.39], [-1.965, -3.931, -1.39], [-5.896, -3.931, -1.39], [-5.896, 0.0, -1.39], [-1.965, 0.0, -1.39], [-7.861, -3.931, -0.048], [-7.861, 0.0, -0.048], [-3.93, -3.931, -0.048], [-3.93, 0.0, -0.048], [0.0, 0.0, -0.048], [-7.861, -1.965, 1.39], [-7.861, 1.965, 1.39], [-3.93, -1.965, 1.39], [-3.93, 1.965, 1.39], [-3.93, -5.896, 1.39], [-9.826, -1.965, 2.83], [-1.965, -1.965, 2.83], [-5.896, -1.965, 2.83], [-5.896, 1.965, 2.83], [-5.896, -5.896, 2.83], [-9.826, -3.931, 4.172], [-1.965, -3.931, 4.172], [-5.896, -3.931, 4.172], [-5.896, 0.0, 4.172], [-1.965, 0.0, 4.172], [-7.861, -3.931, 5.513], [-7.861, 0.0, 5.513], [-3.93, -3.931, 5.513], [-3.93, 0.0, 5.513], [0.0, 0.0, 5.513], [-7.85, -1.981, 6.978], [-7.877, 1.959, 6.943], [-3.924, -1.976, 6.942], [-3.935, 1.98, 6.95], [-3.903, -5.896, 6.926], [-5.866, -5.896, 8.339], [-5.918, 1.941, 8.374], [-5.862, -1.99, 8.408], [-1.977, -1.98, 8.396], [-9.831, -1.957, 8.412], [-2.024, 0.026, 9.673], [-5.834, -0.014, 9.707], [-9.978, -3.97, 9.749], [-1.987, -3.922, 9.747], [-5.754, -4.014, 9.794], [-7.893, -3.766, 10.765], [-7.819, -0.05, 10.944], [-3.932, 0.149, 11.155], [-4.154, -7.59, 11.159], [-3.796, -4.049, 11.362], [-6.63, -5.573, 11.81], [-7.924, -1.981, 12.356], [-3.417, -1.798, 12.607], [-7.31, 1.379, 12.878], [-4.13, -5.906, 12.979], [-9.74, -4.003, 13.366], [-1.058, -0.713, 13.369], [-4.759, 1.184, 13.418], [-6.323, -6.558, 14.125], [-9.85, 0.061, 14.254], [-5.818, -1.764, 14.428], [-3.012, -0.648, 15.455], [-6.919, 1.252, 15.351], [-5.132, -4.954, 15.436], [-9.059, -2.892, 15.97], [-7.965, -0.802, 16.781], [-4.067, -2.812, 16.709], [-1.415, -2.422, 16.811], [-2.81, -5.118, 16.848], [-5.329, -0.432, 16.917], [-6.707, -3.217, 16.832], [-0.273, 0.157, 16.987], [-8.004, -5.799, 17.076], [-5.078, -4.794, 18.231], [-8.97, -2.738, 18.419], [-3.103, -0.924, 18.344], [-6.958, 1.237, 18.211], [-3.413, -6.338, 19.705], [-7.316, -4.364, 19.717], [-0.775, -1.195, 19.657], [-4.777, 0.676, 19.808], [-1.988, -3.792, 19.657], [-6.02, -1.815, 19.627], [-6.063, -6.741, 19.759], [-9.935, -4.763, 19.854], [-2.982, -1.01, 21.191], [-7.1, 1.086, 21.202], [-5.002, -4.6, 21.007], [-8.928, -2.615, 21.121]]}}, {"contact_face": "(10-10)", "contact_strains_percent": [2.7, -5.5], "area_angstrom2": 92.7, "formula": "As31Ga54La16P30Pd68", "electron_barrier_eV": 1.32, "hole_barrier_eV": 0.48, "interface_energy_J_per_m2": 0.01, "rough_electron_barriers_at_the_semiconductors_upper_and_lower_faces_from_the_field_in_its_middle_eV": [1.23, 1.42], "k_mesh": [4, 4, 1], "largest_force_eV_per_angstrom": 0.081, "relaxation_settled": true, "thickest_mixed_layer_angstrom": 3.6, "contact_atoms": 84, "contact_atoms_over_3.6_angstrom_from_the_semiconductors": 45, "structure_from_the_learned_potential": {"lattice_angstrom": [[3.93, 7.861, 0.0], [-7.861, 7.861, 0.0], [-0.227, -5.694, 43.107]], "species": ["Pd", "Pd", "Pd", "Pd", "P", "P", "La", "La", "La", "La", "Pd", "Pd", "Pd", "Pd", "Pd", "P", "Pd", "Pd", "P", "P", "As", "Pd", "P", "Ga", "Ga", "Ga", "Ga", "Ga", "Ga", "As", "As", "As", "As", "As", "As", "Ga", "Ga", "Ga", "Ga", "Ga", "Ga", "P", "P", "P", "P", "P", "P", "Ga", "Ga", "Ga", "Ga", "Ga", "Ga", "As", "As", "As", "As", "As", "As", "Ga", "Ga", "Ga", "Ga", "Ga", "Ga", "P", "P", "P", "P", "P", "P", "Ga", "Ga", "Ga", "Ga", "Ga", "Ga", "As", "As", "As", "As", "As", "As", "Ga", "Ga", "Ga", "Ga", "Ga", "Ga", "P", "P", "P", "P", "P", "P", "Ga", "Ga", "Ga", "Ga", "Ga", "Ga", "As", "As", "As", "As", "As", "As", "Ga", "Ga", "Ga", "Ga", "Ga", "Ga", "P", "P", "P", "P", "P", "P", "Ga", "Ga", "Ga", "Ga", "Ga", "Ga", "Pd", "Pd", "Pd", "As", "As", "As", "As", "Pd", "La", "Pd", "La", "La", "As", "La", "Pd", "Pd", "As", "Pd", "Pd", "Pd", "Pd", "Pd", "Pd", "Pd", "Pd", "Pd", "Pd", "Pd", "Pd", "Pd", "La", "La", "La", "La", "Pd", "Pd", "Pd", "Pd", "Pd", "Pd", "Pd", "Pd", "Pd", "Pd", "Pd", "Pd", "Pd", "Pd", "Pd", "Pd", "Pd", "Pd", "Pd", "Pd", "La", "La", "La", "La", "Pd", "Pd", "Pd", "Pd", "Pd", "Pd", "Pd", "Pd", "Pd", "Pd", "Pd", "Pd", "Pd", "Pd", "Pd", "Pd"], "cartesian_positions_angstrom": [[-1.494, 6.68, -16.597], [-4.605, 12.8, -15.681], [-6.193, 8.657, -16.289], [0.472, 10.589, -16.176], [-2.518, 4.702, -15.345], [-3.108, 14.675, -15.108], [-2.037, 11.549, -15.24], [-0.935, 1.858, -14.952], [0.484, 5.621, -14.754], [-3.829, 7.516, -14.935], [-4.864, 10.368, -14.632], [-0.614, 8.413, -14.675], [3.082, 6.815, -13.401], [0.278, 10.43, -13.123], [-6.406, 8.776, -13.072], [1.204, 8.202, -13.04], [-2.166, 4.85, -13.001], [-5.898, 6.199, -13.077], [-5.014, 12.187, -13.154], [0.941, 3.234, -12.964], [-1.777, 7.335, -12.652], [-2.639, 9.679, -12.766], [-1.537, 11.868, -12.39], [-4.36, 7.847, -11.593], [-7.742, 7.846, -11.251], [-3.67, 11.773, -11.196], [0.01, 7.866, -11.022], [-3.548, 3.97, -10.961], [-0.54, 3.96, -11.227], [-3.987, 9.74, -9.888], [-3.86, 6.052, -9.777], [-3.854, 13.758, -9.763], [-0.169, 1.962, -9.784], [0.073, 5.83, -9.73], [0.006, 9.833, -9.606], [-5.961, 9.845, -8.409], [-2.055, 9.829, -8.326], [-5.82, 5.919, -8.315], [-1.917, 5.955, -8.308], [2.027, 5.84, -8.305], [1.952, 9.768, -8.191], [-1.978, 11.801, -6.973], [-5.9, 7.894, -6.982], [1.97, 3.892, -6.965], [1.974, 7.794, -6.92], [-1.966, 3.95, -6.955], [-1.966, 7.888, -6.94], [-3.93, 3.931, -5.61], [-3.93, 7.862, -5.61], [-3.93, 11.792, -5.61], [0.0, 0.0, -5.61], [0.0, 3.931, -5.61], [0.0, 7.862, -5.61], [-3.93, 5.896, -4.171], [-3.93, 9.827, -4.171], [-3.93, 13.758, -4.171], [0.0, 1.965, -4.171], [0.0, 5.896, -4.171], [0.0, 9.827, -4.171], [-1.965, 13.758, -2.731], [-5.896, 9.827, -2.731], [1.965, 5.896, -2.731], [1.965, 9.827, -2.731], [-1.965, 5.896, -2.731], [-1.965, 9.827, -2.731], [-1.965, 11.792, -1.39], [-5.896, 7.862, -1.39], [1.965, 3.931, -1.39], [1.965, 7.862, -1.39], [-1.965, 3.931, -1.39], [-1.965, 7.862, -1.39], [-3.93, 3.931, -0.048], [-3.93, 7.862, -0.048], [-3.93, 11.792, -0.048], [0.0, 0.0, -0.048], [0.0, 3.931, -0.048], [0.0, 7.862, -0.048], [-3.93, 5.896, 1.39], [-3.93, 9.827, 1.39], [-3.93, 13.758, 1.39], [0.0, 1.965, 1.39], [0.0, 5.896, 1.39], [0.0, 9.827, 1.39], [-1.965, 13.758, 2.83], [-5.896, 9.827, 2.83], [1.965, 5.896, 2.83], [1.965, 9.827, 2.83], [-1.965, 5.896, 2.83], [-1.965, 9.827, 2.83], [-1.965, 11.792, 4.172], [-5.896, 7.862, 4.172], [1.965, 3.931, 4.172], [1.965, 7.862, 4.172], [-1.965, 3.931, 4.172], [-1.965, 7.862, 4.172], [-3.93, 3.931, 5.513], [-3.93, 7.862, 5.513], [-3.93, 11.792, 5.513], [0.0, 0.0, 5.513], [0.0, 3.931, 5.513], [0.0, 7.862, 5.513], [-3.931, 5.885, 6.963], [-3.948, 9.821, 6.946], [-3.916, 13.757, 6.942], [0.028, 1.974, 6.934], [-0.015, 5.901, 6.974], [-0.017, 9.825, 6.944], [-1.944, 2.005, 8.321], [1.985, 5.896, 8.369], [-1.994, 9.824, 8.382], [-1.965, 13.713, 8.406], [-5.897, 9.809, 8.417], [-1.985, 5.943, 8.436], [1.978, 7.908, 9.663], [-1.914, 3.913, 9.734], [-5.939, 7.806, 9.751], [-2.013, 11.742, 9.753], [-5.764, 11.812, 9.761], [-2.094, 7.917, 9.795], [-0.018, 7.998, 10.907], [-3.923, 3.978, 10.993], [0.16, 4.103, 11.034], [-3.99, 15.632, 11.119], [-4.113, 8.134, 11.257], [-3.871, 11.579, 11.335], [-1.47, 2.628, 12.085], [2.587, 5.713, 12.274], [-2.637, 13.808, 12.388], [0.156, 6.131, 12.448], [-0.008, 9.854, 12.569], [-4.104, 5.829, 12.548], [0.759, 1.642, 12.717], [-4.51, 9.834, 13.055], [-2.103, 7.671, 13.782], [-2.861, 4.155, 14.077], [-1.956, 11.543, 14.219], [2.178, 8.508, 14.398], [-4.124, 13.744, 14.414], [0.406, 4.127, 14.578], [-6.455, 7.87, 14.607], [-4.706, 11.558, 15.59], [-4.558, 9.153, 15.629], [-0.077, 9.832, 15.515], [-1.926, 5.876, 15.946], [-1.645, 3.222, 16.378], [-2.255, 8.511, 16.503], [-2.727, 13.496, 16.441], [2.501, 6.161, 16.51], [0.149, 7.406, 16.609], [-4.113, 4.448, 16.58], [-6.764, 9.892, 16.681], [-4.544, 7.095, 16.953], [0.362, 4.8, 17.377], [-2.521, 10.975, 17.338], [2.549, 8.665, 17.336], [-2.147, 5.946, 18.906], [0.018, 9.879, 18.73], [-4.99, 11.804, 18.951], [-6.932, 7.796, 18.938], [-1.501, 12.981, 18.801], [-3.832, 8.992, 18.731], [-0.478, 2.809, 18.854], [1.444, 6.799, 18.915], [-4.53, 6.969, 20.49], [-2.437, 10.824, 20.198], [0.383, 4.876, 20.386], [2.327, 8.836, 20.421], [-4.258, 4.46, 21.155], [-2.218, 8.33, 20.884], [0.656, 2.442, 21.296], [2.646, 6.4, 21.303], [-1.802, 3.476, 21.142], [0.184, 7.296, 21.316], [-4.647, 9.43, 21.292], [-2.804, 13.217, 21.204], [-2.128, 5.944, 22.016], [-0.088, 9.827, 21.836], [-5.082, 11.838, 22.171], [-6.9, 7.84, 22.034], [0.355, 4.862, 23.57], [2.346, 8.882, 23.473], [-2.526, 10.857, 23.447], [-4.602, 6.932, 23.683], [-3.068, 3.851, 23.503], [-1.29, 8.058, 23.462], [-5.953, 9.757, 23.662], [-3.877, 13.76, 23.655], [-2.07, 5.901, 24.849], [-0.267, 9.926, 25.144], [-4.895, 11.744, 25.079], [-7.005, 7.873, 25.272], [-1.972, 3.512, 25.984], [0.02, 7.357, 25.741], [-4.911, 9.413, 26.211], [-2.877, 13.332, 26.257], [0.495, 2.53, 25.884], [2.526, 6.315, 25.892], [-2.465, 8.29, 25.923], [-4.363, 4.67, 25.817]]}, "structure_relaxed_in_r2scan": {"lattice_angstrom": [[3.93, 7.861, 0.0], [-7.861, 7.861, 0.0], [-0.234, -5.699, 43.125]], "species": ["Pd", "Pd", "Pd", "Pd", "P", "P", "La", "La", "La", "La", "Pd", "Pd", "Pd", "Pd", "Pd", "P", "Pd", "Pd", "P", "P", "As", "Pd", "P", "Ga", "Ga", "Ga", "Ga", "Ga", "Ga", "As", "As", "As", "As", "As", "As", "Ga", "Ga", "Ga", "Ga", "Ga", "Ga", "P", "P", "P", "P", "P", "P", "Ga", "Ga", "Ga", "Ga", "Ga", "Ga", "As", "As", "As", "As", "As", "As", "Ga", "Ga", "Ga", "Ga", "Ga", "Ga", "P", "P", "P", "P", "P", "P", "Ga", "Ga", "Ga", "Ga", "Ga", "Ga", "As", "As", "As", "As", "As", "As", "Ga", "Ga", "Ga", "Ga", "Ga", "Ga", "P", "P", "P", "P", "P", "P", "Ga", "Ga", "Ga", "Ga", "Ga", "Ga", "As", "As", "As", "As", "As", "As", "Ga", "Ga", "Ga", "Ga", "Ga", "Ga", "P", "P", "P", "P", "P", "P", "Ga", "Ga", "Ga", "Ga", "Ga", "Ga", "Pd", "Pd", "Pd", "As", "As", "As", "As", "Pd", "La", "Pd", "La", "La", "As", "La", "Pd", "Pd", "As", "Pd", "Pd", "Pd", "Pd", "Pd", "Pd", "Pd", "Pd", "Pd", "Pd", "Pd", "Pd", "Pd", "La", "La", "La", "La", "Pd", "Pd", "Pd", "Pd", "Pd", "Pd", "Pd", "Pd", "Pd", "Pd", "Pd", "Pd", "Pd", "Pd", "Pd", "Pd", "Pd", "Pd", "Pd", "Pd", "La", "La", "La", "La", "Pd", "Pd", "Pd", "Pd", "Pd", "Pd", "Pd", "Pd", "Pd", "Pd", "Pd", "Pd", "Pd", "Pd", "Pd", "Pd"], "cartesian_positions_angstrom": [[-1.455, 6.683, -16.587], [-4.613, 12.814, -15.718], [-6.186, 8.654, -16.285], [0.45, 10.608, -16.144], [-2.448, 4.694, -15.395], [-3.149, 14.681, -15.16], [-2.089, 11.458, -15.222], [-0.894, 1.858, -14.972], [0.511, 5.619, -14.763], [-3.826, 7.499, -14.926], [-4.964, 10.42, -14.641], [-0.583, 8.417, -14.686], [3.067, 6.805, -13.409], [0.267, 10.405, -13.106], [-6.341, 8.771, -13.03], [1.251, 8.239, -13.026], [-2.139, 4.794, -13.056], [-5.925, 6.176, -13.151], [-5.048, 12.177, -13.095], [0.914, 3.224, -12.955], [-1.76, 7.352, -12.682], [-2.718, 9.675, -12.677], [-1.526, 11.86, -12.4], [-4.39, 7.855, -11.552], [-7.75, 7.861, -11.259], [-3.679, 11.747, -11.173], [0.005, 7.857, -11.035], [-3.534, 4.006, -10.972], [-0.557, 3.956, -11.183], [-3.989, 9.735, -9.834], [-3.853, 6.071, -9.762], [-3.848, 13.76, -9.77], [-0.166, 1.951, -9.756], [0.076, 5.836, -9.711], [-0.008, 9.844, -9.633], [-5.968, 9.849, -8.373], [-2.044, 9.834, -8.306], [-5.821, 5.92, -8.304], [-1.917, 5.965, -8.288], [2.04, 5.848, -8.294], [1.931, 9.773, -8.188], [-1.972, 11.806, -6.965], [-5.902, 7.891, -6.975], [1.973, 3.903, -6.959], [1.97, 7.801, -6.92], [-1.969, 3.953, -6.953], [-1.958, 7.893, -6.928], [-3.93, 3.931, -5.61], [-3.93, 7.862, -5.61], [-3.93, 11.792, -5.61], [0.0, 0.0, -5.61], [0.0, 3.931, -5.61], [0.0, 7.862, -5.61], [-3.93, 5.896, -4.171], [-3.93, 9.827, -4.171], [-3.93, 13.758, -4.171], [0.0, 1.965, -4.171], [0.0, 5.896, -4.171], [0.0, 9.827, -4.171], [-1.965, 13.758, -2.731], [-5.896, 9.827, -2.731], [1.965, 5.896, -2.731], [1.965, 9.827, -2.731], [-1.965, 5.896, -2.731], [-1.965, 9.827, -2.731], [-1.965, 11.792, -1.39], [-5.896, 7.862, -1.39], [1.965, 3.931, -1.39], [1.965, 7.862, -1.39], [-1.965, 3.931, -1.39], [-1.965, 7.862, -1.39], [-3.93, 3.931, -0.048], [-3.93, 7.862, -0.048], [-3.93, 11.792, -0.048], [0.0, 0.0, -0.048], [0.0, 3.931, -0.048], [0.0, 7.862, -0.048], [-3.93, 5.896, 1.39], [-3.93, 9.827, 1.39], [-3.93, 13.758, 1.39], [0.0, 1.965, 1.39], [0.0, 5.896, 1.39], [0.0, 9.827, 1.39], [-1.965, 13.758, 2.83], [-5.896, 9.827, 2.83], [1.965, 5.896, 2.83], [1.965, 9.827, 2.83], [-1.965, 5.896, 2.83], [-1.965, 9.827, 2.83], [-1.965, 11.792, 4.172], [-5.896, 7.862, 4.172], [1.965, 3.931, 4.172], [1.965, 7.862, 4.172], [-1.965, 3.931, 4.172], [-1.965, 7.862, 4.172], [-3.93, 3.931, 5.513], [-3.93, 7.862, 5.513], [-3.93, 11.792, 5.513], [0.0, 0.0, 5.513], [0.0, 3.931, 5.513], [0.0, 7.862, 5.513], [-3.934, 5.888, 6.958], [-3.959, 9.82, 6.944], [-3.918, 13.759, 6.936], [0.029, 1.973, 6.935], [-0.012, 5.898, 6.975], [-0.016, 9.825, 6.946], [-1.94, 1.991, 8.321], [1.989, 5.883, 8.37], [-2.0, 9.817, 8.368], [-1.969, 13.723, 8.397], [-5.906, 9.812, 8.426], [-1.99, 5.945, 8.428], [1.991, 7.892, 9.654], [-1.943, 3.906, 9.721], [-5.932, 7.81, 9.756], [-2.043, 11.752, 9.718], [-5.776, 11.8, 9.775], [-2.09, 7.911, 9.776], [-0.012, 8.012, 10.877], [-3.971, 3.976, 10.948], [0.111, 4.133, 10.986], [-3.978, 15.649, 11.122], [-4.089, 8.137, 11.252], [-3.863, 11.588, 11.356], [-1.467, 2.672, 12.106], [2.61, 5.782, 12.283], [-2.602, 13.787, 12.408], [0.161, 6.134, 12.428], [0.014, 9.864, 12.519], [-4.049, 5.809, 12.529], [0.722, 1.646, 12.727], [-4.428, 9.831, 13.09], [-2.106, 7.671, 13.775], [-2.88, 4.123, 14.147], [-1.907, 11.509, 14.211], [2.099, 8.488, 14.425], [-4.077, 13.799, 14.396], [0.35, 4.13, 14.575], [-6.502, 7.942, 14.619], [-4.685, 11.587, 15.464], [-4.602, 9.198, 15.734], [-0.068, 9.841, 15.612], [-1.934, 5.885, 15.99], [-1.67, 3.229, 16.456], [-2.248, 8.526, 16.495], [-2.706, 13.52, 16.41], [2.496, 6.12, 16.482], [0.152, 7.397, 16.656], [-4.132, 4.466, 16.605], [-6.821, 9.966, 16.663], [-4.504, 7.091, 16.928], [0.362, 4.802, 17.422], [-2.565, 10.998, 17.333], [2.574, 8.642, 17.338], [-2.108, 5.941, 18.937], [0.041, 9.855, 18.725], [-5.004, 11.748, 18.959], [-6.91, 7.828, 18.945], [-1.535, 13.018, 18.804], [-3.792, 8.946, 18.749], [-0.5, 2.807, 18.888], [1.503, 6.772, 18.917], [-4.526, 6.975, 20.527], [-2.384, 10.797, 20.157], [0.4, 4.869, 20.397], [2.286, 8.842, 20.443], [-4.242, 4.459, 21.124], [-2.21, 8.318, 20.918], [0.66, 2.421, 21.3], [2.677, 6.418, 21.305], [-1.785, 3.485, 21.19], [0.192, 7.267, 21.339], [-4.62, 9.462, 21.301], [-2.804, 13.17, 21.21], [-2.151, 5.946, 22.068], [-0.084, 9.819, 21.79], [-5.128, 11.859, 22.194], [-6.852, 7.82, 22.016], [0.354, 4.849, 23.597], [2.344, 8.863, 23.476], [-2.52, 10.847, 23.422], [-4.596, 6.93, 23.704], [-3.123, 3.855, 23.522], [-1.256, 8.063, 23.487], [-5.978, 9.752, 23.664], [-3.873, 13.775, 23.643], [-2.046, 5.89, 24.863], [-0.27, 9.924, 25.172], [-4.882, 11.743, 25.062], [-7.036, 7.883, 25.284], [-1.96, 3.49, 25.975], [-0.0, 7.369, 25.824], [-4.888, 9.397, 26.146], [-2.874, 13.315, 26.212], [0.539, 2.552, 25.931], [2.526, 6.312, 25.864], [-2.458, 8.277, 25.939], [-4.339, 4.661, 25.877]]}}, {"contact_face": "(10-10)", "contact_strains_percent": [4.0, -6.8], "area_angstrom2": 92.7, "formula": "As30Ga56La13P30Pd46", "electron_barrier_eV": 1.21, "hole_barrier_eV": 0.6, "interface_energy_J_per_m2": -0.15, "rough_electron_barriers_at_the_semiconductors_upper_and_lower_faces_from_the_field_in_its_middle_eV": [1.04, 1.37], "k_mesh": [6, 2, 1], "largest_force_eV_per_angstrom": 0.054, "relaxation_settled": true, "thickest_mixed_layer_angstrom": 2.4, "contact_atoms": 59, "contact_atoms_over_3.6_angstrom_from_the_semiconductors": 31, "structure_from_the_learned_potential": {"lattice_angstrom": [[3.93, 3.931, 0.0], [-11.791, 11.792, 0.0], [6.539, -3.407, 38.612]], "species": ["Pd", "Pd", "Pd", "Pd", "P", "La", "La", "La", "La", "Ga", "Pd", "Pd", "Pd", "Pd", "Pd", "P", "P", "P", "P", "Pd", "P", "Ga", "Ga", "Ga", "Ga", "Ga", "Ga", "As", "As", "As", "As", "As", "As", "Ga", "Ga", "Ga", "Ga", "Ga", "Ga", "P", "P", "P", "P", "P", "P", "Ga", "Ga", "Ga", "Ga", "Ga", "Ga", "As", "As", "As", "As", "As", "As", "Ga", "Ga", "Ga", "Ga", "Ga", "Ga", "P", "P", "P", "P", "P", "P", "Ga", "Ga", "Ga", "Ga", "Ga", "Ga", "As", "As", "As", "As", "As", "As", "Ga", "Ga", "Ga", "Ga", "Ga", "Ga", "P", "P", "P", "P", "P", "P", "Ga", "Ga", "Ga", "Ga", "Ga", "Ga", "As", "As", "As", "As", "As", "As", "Ga", "Ga", "Ga", "Ga", "Ga", "Ga", "P", "P", "P", "P", "P", "P", "Ga", "Ga", "Ga", "Ga", "Ga", "Ga", "As", "As", "As", "As", "As", "As", "Ga", "La", "Pd", "Pd", "Pd", "La", "La", "Pd", "La", "La", "Pd", "Pd", "Pd", "Pd", "Pd", "Pd", "Pd", "Pd", "Pd", "Pd", "Pd", "Pd", "Pd", "Pd", "Pd", "Pd", "Pd", "Pd", "Pd", "Pd", "La", "La", "La", "La", "Pd", "Pd", "Pd", "Pd", "Pd", "Pd", "Pd", "Pd", "Pd", "Pd", "Pd", "Pd"], "cartesian_positions_angstrom": [[-0.913, 4.528, -15.976], [-9.297, 13.797, -16.054], [-3.191, 7.904, -15.901], [-6.472, 10.648, -15.61], [-7.761, 12.428, -14.844], [-4.93, 5.812, -14.708], [-11.366, 11.796, -14.756], [1.213, 6.243, -14.74], [-8.218, 8.622, -14.62], [-4.69, 9.226, -14.49], [0.587, 3.088, -14.378], [-1.925, 6.195, -14.124], [-9.202, 13.394, -13.235], [-6.407, 13.01, -12.778], [-6.15, 10.331, -12.608], [-1.866, 4.279, -12.743], [-5.796, 7.971, -12.638], [2.032, 3.959, -12.67], [-2.002, 7.887, -12.56], [-3.297, 10.028, -12.511], [-9.827, 11.314, -12.295], [-4.53, 11.91, -11.289], [-3.849, 4.0, -11.312], [0.031, 4.009, -11.302], [-3.932, 7.808, -11.11], [-7.907, 15.673, -11.126], [-7.865, 11.727, -11.089], [-0.019, 2.018, -9.819], [0.05, 5.958, -9.818], [-3.925, 9.882, -9.769], [-3.925, 5.855, -9.719], [-7.834, 9.747, -9.692], [-7.903, 13.717, -9.666], [-1.913, 5.909, -8.347], [-1.954, 1.998, -8.343], [-1.967, 9.828, -8.3], [1.898, 1.971, -8.294], [-5.863, 9.771, -8.284], [-9.838, 9.824, -8.275], [-5.896, 11.764, -6.956], [-9.839, 11.797, -6.945], [-1.967, 7.856, -6.964], [-5.885, 7.836, -6.93], [1.961, 3.956, -6.968], [-1.954, 3.947, -6.967], [-7.861, 7.862, -5.61], [-7.861, 11.792, -5.61], [-3.93, 3.931, -5.61], [-3.93, 7.862, -5.61], [0.0, 0.0, -5.61], [0.0, 3.931, -5.61], [-7.861, 9.827, -4.171], [-7.861, 13.758, -4.171], [-3.93, 5.896, -4.171], [-3.93, 9.827, -4.171], [0.0, 1.965, -4.171], [0.0, 5.896, -4.171], [-5.896, 13.758, -2.731], [-9.826, 13.758, -2.731], [-1.965, 9.827, -2.731], [-5.896, 9.827, -2.731], [1.965, 5.896, -2.731], [-1.965, 5.896, -2.731], [-5.896, 11.792, -1.39], [-9.826, 11.792, -1.39], [-1.965, 7.862, -1.39], [-5.896, 7.862, -1.39], [1.965, 3.931, -1.39], [-1.965, 3.931, -1.39], [-7.861, 7.862, -0.048], [-7.861, 11.792, -0.048], [-3.93, 3.931, -0.048], [-3.93, 7.862, -0.048], [0.0, 0.0, -0.048], [0.0, 3.931, -0.048], [-7.861, 9.827, 1.39], [-7.861, 13.758, 1.39], [-3.93, 5.896, 1.39], [-3.93, 9.827, 1.39], [0.0, 1.965, 1.39], [0.0, 5.896, 1.39], [-5.896, 13.758, 2.83], [-9.826, 13.758, 2.83], [-1.965, 9.827, 2.83], [-5.896, 9.827, 2.83], [1.965, 5.896, 2.83], [-1.965, 5.896, 2.83], [-5.896, 11.792, 4.172], [-9.826, 11.792, 4.172], [-1.965, 7.862, 4.172], [-5.896, 7.862, 4.172], [1.965, 3.931, 4.172], [-1.965, 3.931, 4.172], [-7.861, 7.862, 5.513], [-7.861, 11.792, 5.513], [-3.93, 3.931, 5.513], [-3.93, 7.862, 5.513], [0.0, 0.0, 5.513], [0.0, 3.931, 5.513], [-7.876, 9.832, 6.936], [-7.909, 13.757, 6.952], [-3.884, 5.89, 6.955], [-3.894, 9.827, 6.938], [-0.034, 1.958, 6.966], [0.005, 5.899, 6.972], [-5.882, 9.836, 8.319], [-5.84, 5.882, 8.365], [-9.862, 9.859, 8.35], [1.944, 5.867, 8.44], [-9.877, 13.757, 8.412], [-1.936, 5.907, 8.435], [-5.841, 7.869, 9.648], [-5.901, 11.803, 9.633], [-1.912, 3.925, 9.78], [1.903, 3.887, 9.807], [-9.911, 11.783, 9.748], [-1.935, 7.905, 9.801], [-7.837, 7.848, 10.895], [-7.874, 11.766, 10.946], [-3.836, 3.932, 11.114], [-3.961, 7.961, 11.105], [3.863, 3.888, 11.166], [-0.015, 3.828, 11.261], [-7.65, 9.797, 12.327], [-3.684, 5.991, 12.601], [-3.781, 10.025, 12.559], [-8.104, 13.603, 12.556], [0.014, 5.912, 12.645], [-0.21, 1.781, 12.833], [-5.808, 13.213, 13.407], [-1.829, 8.103, 13.863], [-10.925, 11.383, 14.266], [1.719, 5.716, 14.327], [-4.763, 11.208, 14.53], [-5.76, 8.255, 14.279], [-1.584, 4.564, 14.944], [-4.0, 6.182, 15.111], [1.782, 2.622, 15.007], [-7.851, 11.311, 15.031], [-5.992, 13.192, 15.952], [-0.001, 7.161, 16.024], [-2.75, 10.198, 16.162], [-0.62, 0.776, 16.212], [-2.477, 7.67, 16.751], [0.66, 4.716, 16.842], [-9.973, 11.803, 16.835], [-7.371, 8.88, 16.732], [-5.191, 10.715, 17.146], [-8.141, 13.994, 17.377], [-1.61, 2.884, 17.45], [-4.426, 5.403, 17.631], [-4.953, 8.05, 17.472], [-1.682, 5.488, 17.895], [0.992, 2.311, 17.867], [-7.577, 11.411, 17.928], [-6.381, 9.481, 19.266], [-9.489, 12.466, 19.408], [-0.114, 4.049, 19.465], [-3.175, 7.079, 19.377], [-5.709, 13.307, 19.393], [3.0, 4.328, 19.424], [0.217, 7.346, 19.546], [-2.987, 10.153, 19.313], [-7.581, 11.358, 20.777], [0.961, 2.238, 21.027], [-1.664, 5.507, 20.935], [-4.99, 8.073, 20.928], [-5.313, 10.542, 21.733], [-8.206, 13.934, 21.386], [0.741, 4.795, 21.963], [-2.408, 7.822, 21.956], [-7.543, 8.777, 21.644], [-9.945, 11.647, 21.993], [-1.416, 3.011, 21.863], [-4.172, 5.729, 21.726]]}, "structure_relaxed_in_r2scan": {"lattice_angstrom": [[3.93, 3.931, 0.0], [-11.791, 11.792, 0.0], [6.551, -3.429, 38.592]], "species": ["Pd", "Pd", "Pd", "Pd", "P", "La", "La", "La", "La", "Ga", "Pd", "Pd", "Pd", "Pd", "Pd", "P", "P", "P", "P", "Pd", "P", "Ga", "Ga", "Ga", "Ga", "Ga", "Ga", "As", "As", "As", "As", "As", "As", "Ga", "Ga", "Ga", "Ga", "Ga", "Ga", "P", "P", "P", "P", "P", "P", "Ga", "Ga", "Ga", "Ga", "Ga", "Ga", "As", "As", "As", "As", "As", "As", "Ga", "Ga", "Ga", "Ga", "Ga", "Ga", "P", "P", "P", "P", "P", "P", "Ga", "Ga", "Ga", "Ga", "Ga", "Ga", "As", "As", "As", "As", "As", "As", "Ga", "Ga", "Ga", "Ga", "Ga", "Ga", "P", "P", "P", "P", "P", "P", "Ga", "Ga", "Ga", "Ga", "Ga", "Ga", "As", "As", "As", "As", "As", "As", "Ga", "Ga", "Ga", "Ga", "Ga", "Ga", "P", "P", "P", "P", "P", "P", "Ga", "Ga", "Ga", "Ga", "Ga", "Ga", "As", "As", "As", "As", "As", "As", "Ga", "La", "Pd", "Pd", "Pd", "La", "La", "Pd", "La", "La", "Pd", "Pd", "Pd", "Pd", "Pd", "Pd", "Pd", "Pd", "Pd", "Pd", "Pd", "Pd", "Pd", "Pd", "Pd", "Pd", "Pd", "Pd", "Pd", "Pd", "La", "La", "La", "La", "Pd", "Pd", "Pd", "Pd", "Pd", "Pd", "Pd", "Pd", "Pd", "Pd", "Pd", "Pd"], "cartesian_positions_angstrom": [[-0.812, 4.618, -16.031], [-9.334, 13.806, -16.056], [-3.228, 7.899, -15.926], [-6.429, 10.737, -15.625], [-7.822, 12.452, -14.898], [-4.952, 5.803, -14.713], [-11.336, 11.814, -14.757], [1.32, 6.317, -14.788], [-8.217, 8.693, -14.621], [-4.751, 9.217, -14.525], [0.658, 3.194, -14.416], [-1.907, 6.2, -14.135], [-9.186, 13.424, -13.213], [-6.39, 12.971, -12.773], [-6.166, 10.288, -12.596], [-1.903, 4.326, -12.692], [-5.776, 7.968, -12.653], [2.051, 3.98, -12.672], [-2.013, 7.899, -12.541], [-3.302, 10.074, -12.512], [-9.778, 11.308, -12.306], [-4.551, 11.911, -11.25], [-3.869, 3.988, -11.291], [0.041, 4.007, -11.321], [-3.935, 7.788, -11.112], [-7.879, 15.68, -11.145], [-7.842, 11.689, -11.061], [-0.002, 2.021, -9.825], [0.046, 5.94, -9.804], [-3.95, 9.872, -9.759], [-3.942, 5.847, -9.704], [-7.851, 9.732, -9.641], [-7.882, 13.718, -9.678], [-1.923, 5.904, -8.334], [-1.946, 1.993, -8.336], [-1.987, 9.821, -8.294], [1.919, 1.975, -8.297], [-5.872, 9.761, -8.257], [-9.849, 9.828, -8.244], [-5.898, 11.763, -6.942], [-9.838, 11.805, -6.938], [-1.97, 7.852, -6.958], [-5.888, 7.826, -6.921], [1.964, 3.954, -6.966], [-1.954, 3.943, -6.965], [-7.861, 7.862, -5.61], [-7.861, 11.792, -5.61], [-3.93, 3.931, -5.61], [-3.93, 7.862, -5.61], [0.0, 0.0, -5.61], [0.0, 3.931, -5.61], [-7.861, 9.827, -4.171], [-7.861, 13.758, -4.171], [-3.93, 5.896, -4.171], [-3.93, 9.827, -4.171], [0.0, 1.965, -4.171], [0.0, 5.896, -4.171], [-5.896, 13.758, -2.731], [-9.826, 13.758, -2.731], [-1.965, 9.827, -2.731], [-5.896, 9.827, -2.731], [1.965, 5.896, -2.731], [-1.965, 5.896, -2.731], [-5.896, 11.792, -1.39], [-9.826, 11.792, -1.39], [-1.965, 7.862, -1.39], [-5.896, 7.862, -1.39], [1.965, 3.931, -1.39], [-1.965, 3.931, -1.39], [-7.861, 7.862, -0.048], [-7.861, 11.792, -0.048], [-3.93, 3.931, -0.048], [-3.93, 7.862, -0.048], [0.0, 0.0, -0.048], [0.0, 3.931, -0.048], [-7.861, 9.827, 1.39], [-7.861, 13.758, 1.39], [-3.93, 5.896, 1.39], [-3.93, 9.827, 1.39], [0.0, 1.965, 1.39], [0.0, 5.896, 1.39], [-5.896, 13.758, 2.83], [-9.826, 13.758, 2.83], [-1.965, 9.827, 2.83], [-5.896, 9.827, 2.83], [1.965, 5.896, 2.83], [-1.965, 5.896, 2.83], [-5.896, 11.792, 4.172], [-9.826, 11.792, 4.172], [-1.965, 7.862, 4.172], [-5.896, 7.862, 4.172], [1.965, 3.931, 4.172], [-1.965, 3.931, 4.172], [-7.861, 7.862, 5.513], [-7.861, 11.792, 5.513], [-3.93, 3.931, 5.513], [-3.93, 7.862, 5.513], [0.0, 0.0, 5.513], [0.0, 3.931, 5.513], [-7.873, 9.832, 6.941], [-7.904, 13.756, 6.954], [-3.89, 5.894, 6.953], [-3.897, 9.829, 6.94], [-0.028, 1.96, 6.965], [0.008, 5.9, 6.967], [-5.88, 9.834, 8.33], [-5.85, 5.881, 8.373], [-9.858, 9.851, 8.357], [1.95, 5.871, 8.44], [-9.87, 13.746, 8.416], [-1.939, 5.918, 8.426], [-5.841, 7.87, 9.657], [-5.898, 11.804, 9.647], [-1.926, 3.941, 9.756], [1.913, 3.887, 9.793], [-9.906, 11.775, 9.759], [-1.939, 7.898, 9.791], [-7.833, 7.837, 10.911], [-7.867, 11.756, 10.965], [-3.844, 3.941, 11.097], [-3.957, 7.94, 11.105], [3.856, 3.879, 11.174], [-0.025, 3.857, 11.211], [-7.627, 9.791, 12.348], [-3.676, 5.975, 12.616], [-3.749, 9.996, 12.539], [-8.133, 13.601, 12.57], [0.03, 5.922, 12.601], [-0.248, 1.84, 12.755], [-5.797, 13.177, 13.394], [-1.857, 8.068, 13.873], [-10.978, 11.285, 14.298], [1.743, 5.732, 14.331], [-4.721, 11.215, 14.498], [-5.72, 8.272, 14.388], [-1.558, 4.584, 14.876], [-4.021, 6.122, 15.174], [1.688, 2.547, 15.009], [-7.839, 11.326, 15.032], [-5.933, 13.209, 15.934], [0.07, 7.24, 16.087], [-2.777, 10.195, 16.211], [-0.677, 0.672, 16.231], [-2.432, 7.667, 16.693], [0.624, 4.76, 16.845], [-10.004, 11.799, 16.854], [-7.395, 8.845, 16.793], [-5.27, 10.715, 17.062], [-8.113, 13.926, 17.302], [-1.525, 2.85, 17.393], [-4.481, 5.442, 17.743], [-4.911, 8.088, 17.465], [-1.761, 5.429, 17.856], [1.041, 2.357, 17.841], [-7.624, 11.37, 17.937], [-6.322, 9.541, 19.254], [-9.437, 12.55, 19.391], [-0.156, 4.047, 19.441], [-3.07, 7.152, 19.338], [-5.689, 13.308, 19.383], [3.027, 4.305, 19.434], [0.211, 7.281, 19.528], [-2.992, 10.193, 19.348], [-7.601, 11.347, 20.78], [1.001, 2.298, 20.999], [-1.74, 5.446, 20.915], [-4.926, 8.106, 20.866], [-5.308, 10.569, 21.695], [-8.198, 13.872, 21.463], [0.725, 4.86, 21.9], [-2.38, 7.796, 21.932], [-7.472, 8.759, 21.593], [-9.982, 11.676, 21.929], [-1.357, 3.014, 21.88], [-4.205, 5.768, 21.696]]}}], "notes_on_the_results": {"notes": ["in cells 2, 3 and 4 the two interfaces together are rich in the semiconductor's anions, as the search could choose among a face's endings and add atoms; a real contact with fewer to draw on could have another barrier", "in all of its cells the two crystals have mixed, so the interface isn't abrupt: the barrier there is that of the mixed layer found, and not of the contact's own crystal and face, and the interface energy includes the heat of that reaction, as far as this thin cell and short search let it go", "the search could add or remove atoms at the chemical potentials given, as if from a reservoir, and the interface energy includes what that gained; had the two crystals been their only source, with pure elements left over or the alloy's proportions shifted, the same cells would give 0.49 J/m², or less if those elements reacted in turn", "along (001) this ordered alloy is a stack of pure planes, and the search tried only three of each face's four endings, so which parent compound's layer meets the contact, and a surplus of up to a plane, may come from that limit or from only a slight preference"]}, "run_times": ["structure search with the learned potential PET-MAD, 4 runs (149 to 199 atoms): 440 to 614 s each on 16 vCPUs (Intel Xeon).", "r²SCAN relaxation in our DFT code, 3 runs (149 to 175 atoms): 266 to 476 s each on 16 vCPUs (AMD EPYC, Intel Xeon).", "r²SCAN single point in our DFT code (157 atoms): 358 s on 60 vCPUs (AMD EPYC).", "r²SCAN single point in our DFT code, 3 runs (149 to 199 atoms): 181 to 381 s each on 60 vCPUs (AMD EPYC, Intel Xeon).", "r²SCAN relaxation in our DFT code (199 atoms): 149 s on 60 vCPUs (AMD EPYC)."]}